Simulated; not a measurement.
{"formula": "La2ZnGa2", "space_group": "C2/m", "property": "relaxed structure and formation energy", "method": {"name": "r²SCAN", "program": "dft", "known_error": "On alloys and other crystals with few anions or none in our tests, it missed measured formation enthalpies by 0.05 eV per atom and volumes by 1.5% on average. Its competing phases and elements may have used any of our builds. Put on one zero, their energies agreed within 0.13 meV per atom in nine of ten, but about one magnetic run in fifty ended in another state."}, "notes": ["A learned potential took the relaxation's first steps, and DFT finished it. No distortion of lower symmetry was looked for, except any that an order of spins or orbitals brings, so the crystal may be unstable against one.", "The hull is built from a list of measured and predicted phases of these elements, in the same method. Most of those were relaxed by a learned potential and then loosely by DFT, which in a few left the potential's cell as it was.", "The states at the Fermi level are averaged over about 0.1 eV.", "A label such as La1 counts that element's sites, in the structure's order.", "The formation energy is relative to double hcp La, hcp Zn and α-Ga.", "Our list of phases has no other structure of this formula, so none was compared."], "caution": "Some of these results are doubtful; see the notes after them.", "values": {"formation_energy_eV_per_atom": -0.638, "energy_above_hull_meV_per_atom": 14, "cohesive_energy_eV_per_atom": 3.64, "band_gap_eV": 0.0, "states_at_fermi_level_per_eV_per_atom": 0.55, "unenhanced_sommerfeld_coefficient_mJ_per_K2_per_mol_of_atoms": 1.3, "density_g_per_cm3": 6.51, "volume_Å3_per_atom": 24.64, "magnetic_order": "ferromagnetic", "kind_of_order_is_decided_in_this_method": false, "net_moment_μB_per_formula_unit": 0.28, "dimensions_of_bonding": 3, "is_polar": false, "nearest_neighbours_Å": {"Zn–Ga": 2.61, "La–Ga": 3.18}, "neighbours": {"La1": "7 Ga at 3.18 to 3.45 Å, 4 Zn (2 at 3.18, 1 at 3.22 and 1 at 3.29 Å) and 5 La at 3.85 to 4.18 Å", "La2": "6 Ga at 3.20 to 3.36 Å, 2 Zn at 3.51 Å and 7 La at 3.51 to 4.18 Å", "Zn": "4 Ga (1 at 2.61, 2 at 2.65 and 1 at 2.96 Å) and 6 La at 3.18 to 3.51 Å", "Ga1": "3 Zn (2 at 2.65 and 1 at 2.96 Å), 1 Ga at 2.66 Å and 6 La at 3.18 to 3.45 Å", "Ga2": "1 Zn at 2.61 Å, 1 Ga at 2.74 Å (Zn–Ga–Ga 117°) and 7 La at 3.20 to 3.25 Å"}, "shortest_distances_of_other_pairs_Å": {"Zn–Zn": 3.92}, "lowest_mixture_of_other_formulas": [{"formula": "LaZnGa", "space_group": "P6_3mc", "share_of_atoms": 0.6, "formation_energy_eV_per_atom": -0.627, "structure_is_by_analogy": true}, {"formula": "LaGa", "space_group": "Cmcm", "share_of_atoms": 0.4, "formation_energy_eV_per_atom": -0.69, "structure_is_from": "the Materials Project"}], "energy_above_that_mixture_meV_per_atom": 14}, "structure": {"cell": {"a": 10.943, "b": 4.631, "c": 11.13, "beta": 119.12}, "sites": [["La", "4i", 0.0234, 0, 0.3355], ["La", "4i", 0.1834, 0, 0.0943], ["Zn", "4i", 0.2705, 0, 0.6505], ["Ga", "4i", 0.3611, 0, 0.44], ["Ga", "4i", 0.4923, 0, 0.1191]], "relaxed_in": "r²SCAN", "before_relaxation": {"source": "a calculated one from the Alexandria database", "space_group": "C2/m", "cell": {"a": 10.928, "b": 4.658, "c": 11.148, "beta": 119.06}, "sites": [["La", "4i", 0.0203, 0, 0.3353], ["La", "4i", 0.1812, 0, 0.0955], ["Zn", "4i", 0.2726, 0, 0.6497], ["Ga", "4i", 0.3598, 0, 0.4392], ["Ga", "4i", 0.4887, 0, 0.1189]]}}, "notes_on_the_results": {"notes": ["The relaxed crystal is itself among the listed phases, one from Alexandria.", "The magnetic order is undecided, since the lowest states are too close to rank with confidence. DFT often gives a metal weak moments that the real one lacks, so this one's may not be real."]}, "run_times": {"relaxation_and_ground_state": ["The learned potential PET-MAD, first guess at the structure, which DFT may not use (10 atoms): 15 s on 4 vCPUs (AMD EPYC).", "r²SCAN single point, 2 runs (10 atoms): 14 s (128 k-points, light settings) and 24 s (50 k-points, spin-polarised) on 4 vCPUs (AMD EPYC).", "r²SCAN single point, 11 runs: from 8 s (10 atoms, 128 k-points, spin-polarised, light settings) to 71 s (20 atoms, 96 k-points, spin-polarised, light settings) on 16 vCPUs, summing to 4.4 min.", "r²SCAN relaxation, 2 runs (10 atoms, 192 k-points): 22 s (6 steps) and 56 s (spin-polarised, 8 steps) on 16 vCPUs (AMD EPYC).", "r²SCAN single point with band energies (10 atoms, 450 k-points, bands at 278 k-points, spin-polarised): 63 s on 16 vCPUs (AMD EPYC).", "Together these used 1.9 vCPU-hours."]}}